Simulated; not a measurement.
{"formula": "Ga2Te5", "space_group": "I4/m", "property": "point defect", "of": {"defect": "As on Te's site", "site": ["Te", "8h", 0.1855, 0.3303, 0]}, "method": {"name": "HSE06 supercell at one k-point, with the atoms held where r²SCAN+rVV10 left them after a search in PBEsol, and corrected for its size", "program": "VASP 6.6.1, with our DFT code for the band gap and the permittivities, and pydefect 0.10.1 for the correction", "known_error": "Only two deep acceptors' levels were checked, which were 0.06 and 0.13 eV deeper than measured."}, "notes": ["Charges from +1 to −1 were calculated, in a supercell of 56 atoms whose images lie 13.2 Å apart. There, at one mean-value k-point, away from Γ, VASP relaxed seven defect structures with PBEsol, and then, with r²SCAN+rVV10, the best at each charge that the defect held. A relaxation stops, often at its first step in the second functional, once it is predicted to gain under 4 meV more in the first or 8 meV in the second, and that gain is counted. One that runs out of steps may have up to 50 meV left. The size correction (after Kumagai and Oba) uses a static permittivity of 13 to 27 by axis. Of two sites it is on the one that is lowest at a charge of −1, by 0.33 eV in PBEsol. Its other charges were started only there, and on another site its levels may differ.", "Only the nearest neighbours are listed, so longer bonds may be left out.", "The remaining notes are on the crystal's structure and ground state.", "Without spin–orbit coupling, a narrow gap in r²SCAN+rVV10 of a compound of Sb, Te, Hg or Tl can be too wide as well as too narrow."], "caution": "Some of these results are doubtful; see the notes after them.", "values": {"host_band_gap_eV": 1.51, "stable_charges": [0, -1], "transition_levels": [{"charges": "0/-1", "above_valence_band_eV": null, "below_conduction_band_eV": null}]}, "structure": {"cell": {"a": 8.004, "c": 6.862}, "sites": [["Ga", "4d", 0, 0.5, 0.25], ["Te", "2a", 0, 0, 0], ["Te", "8h", 0.1855, 0.3303, 0]], "relaxed_in": "r²SCAN+rVV10", "starting_structure": "a calculated one from the Materials Project"}, "ground_state": {"method": "r²SCAN+rVV10", "program": "our DFT code", "energy_above_hull_meV_per_atom": 0, "magnetic_order": "none"}, "notes_on_the_results": {"notes": ["VASP then ran HSE06 on two of the defect's structures and on the perfect cell, with the atoms held. Those are the states that were stable in r²SCAN or might become so, and the hybrid hasn't tested any other charge. The valence-band top is the perfect cell's highest level, moved by r²SCAN's step from its k-point to the true top, and the gap of 1.5 eV is HSE06's by our DFT code. These values leave out spin–orbit coupling, which narrows the ground state's gap by 0.05 eV.", "A carrier is widely spread in the hybrid. In so small a cell its exchange with itself and the size correction then make its level too deep, so that isn't settled. In our tests such acceptors came out 0.15 to 0.35 eV deeper than measured.", "As the Fermi level rises through the gap, the defect's charge goes from 0 to −1. (0/−1) isn't settled, and came out 0.18 eV above the valence-band top and 1.33 eV below the conduction-band bottom. No positive state was found to be stable in the gap.", "Counting from the valence-band top, the study from r²SCAN+rVV10's energies, in the same gap, has (0/−1) shallow, about 0.014 eV from the valence-band top by a hydrogen-like model.", "At a charge of −1, it has 2 Ga at 2.46 Å and 1 Te at 2.68 Å, where Te had 2 Ga at 2.64 Å and 1 Te at 3.03 Å. At a charge of 0, with one unpaired electron, it has 2 Ga at 2.47 Å and 1 Te at 2.68 Å, where Te had 2 Ga at 2.64 Å and 1 Te at 3.03 Å.", "At a charge of 0 a carrier has a wide orbital, which in so small a cell gains up to 0.07 eV too much by exchange with itself, so it may be bound that much less.", "The remaining notes are on the crystal's structure and ground state.", "Only estimates put some other structures of this formula higher, so one may still be lower. They rest on stored DFT results in our DFT code's r²SCAN, shifted by a fit to the scale of our DFT code's r²SCAN+rVV10. Only the shift depends on structures that a learned potential relaxed."]}, "run_times": {"this_property": ["Our DFT code, r²SCAN single point, 2 runs (7 atoms): 4 s (45 k-points) and 6 s (192 k-points) on 4 vCPUs (AMD EPYC).", "Our DFT code, r²SCAN single point with band energies, 3 runs (7 atoms): from 6 s (45 k-points, bands at 30 k-points) to 7 s (108 k-points, bands at 4 k-points) on 4 vCPUs (AMD EPYC), summing to 20 s.", "Our DFT code, HSE06 single point with band energies (7 atoms, 4×4×4 k-mesh, bands at 3 k-points): 37 s on 16 vCPUs (AMD EPYC).", "Our DFT code, r²SCAN DFPT Γ-point phonons, permittivity and Born charges with their ground state (7 atoms, 96 k-points, 7×7×7 k-mesh for the density and further k-points of its own for the field's response): 48 s on 16 vCPUs (AMD EPYC).", "pydefect, finite-size charge corrections, 7 runs: 2 to 3 s each on 4 vCPUs, summing to 16 s.", "Its runs, timed or not, include those on the perfect crystal, and the semilocal search for the defect's structures."]}}